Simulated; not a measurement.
{"material": "amorphous In₆₂Ge₁₈Sn₁₃Zn₇ oxide", "nominal_atomic_percent": {"Ge": 6.87, "In": 23.66, "O": 61.83, "Sn": 4.96, "Zn": 2.67}, "how_its_cells_were_made": "The learned potential PET-MAD-S 1.6 cooled 6 melts of about 101 atoms (starting temperature 3000 to 3600 K) at 66 to 200 K/ps, with its pressure corrected to DFT's, to 45% of their starting temperature, and then to 300 K in a few ps. VASP, in r²SCAN+rVV10 without spin, then relaxed each glass's atoms and volume at 0 K. Springs kept the hot anions from pairing. So fast a quench leaves more disorder than a real glass has, and the composition may really crystallise or unmix.", "cell": "Number 1 of 6. One cell's values scatter about the glass's.", "atoms_in_the_cell": {"Ge": 7, "In": 24, "O": 63, "Sn": 5, "Zn": 3}, "structure": {"method": "A learned potential's quench, last relaxed in r²SCAN+rVV10 by our DFT code.", "cubic_cell_side_angstrom": 10.918, "positions_angstrom": {"Ge": [[7.49, 5.18, 10.59], [9.01, 4.84, 3.85], [1.32, 1.81, 10.76], [1.29, 8.88, 6.16], [8.93, 7.69, 5.51], [5.73, 4.56, 3.19], [6.53, 2.62, 7.44]], "In": [[9.59, 4.5, 6.98], [0.11, 9.87, 9.12], [6.43, 5.87, 7.53], [8.98, 1.93, 9.49], [3.28, 0.68, 8.23], [1.1, 8.21, 0.82], [3.91, 8.48, 9.03], [7.75, 2.52, 1.59], [6.25, 10.78, 2.99], [10.88, 1.15, 6.92], [4.26, 5.77, 10.4], [8.22, 8.16, 9.06], [6.03, 7.63, 4.56], [9.66, 10.82, 1.19], [7.58, 10.36, 6.74], [3.24, 6.24, 5.86], [0.1, 2.43, 3.63], [7.81, 8.06, 1.81], [2.02, 3.81, 8.41], [10.6, 4.52, 0.8], [4.62, 2.72, 0.26], [2.22, 0.28, 3.03], [6.49, 10.75, 10.19], [2.69, 4.61, 2.73]], "O": [[10.51, 1.57, 0.2], [5.1, 6.19, 2.92], [2.19, 6.84, 2.14], [9.41, 0.14, 8.33], [0.19, 6.38, 10.87], [10.07, 5.85, 2.82], [9.04, 9.48, 5.58], [4.25, 0.96, 6.26], [5.43, 0.79, 0.95], [1.83, 8.43, 9.67], [10.91, 7.9, 5.32], [1.05, 3.47, 10.28], [9.33, 5.92, 5.4], [5.28, 6.23, 5.87], [5.06, 3.36, 6.93], [6.02, 3.6, 1.75], [7.32, 1.47, 6.35], [7.55, 4.11, 7.34], [0.32, 5.16, 7.91], [6.11, 9.73, 5.22], [4.23, 0.08, 3.59], [9.66, 3.56, 4.99], [8.0, 7.52, 3.94], [1.98, 7.49, 7.0], [3.57, 9.59, 7.26], [8.67, 3.83, 10.77], [6.81, 9.62, 8.44], [4.38, 10.41, 9.72], [5.94, 4.46, 10.13], [9.29, 3.51, 2.51], [7.23, 4.68, 4.08], [1.91, 2.0, 7.16], [3.54, 2.45, 9.43], [5.16, 6.89, 8.78], [2.56, 1.42, 1.07], [10.04, 2.74, 7.94], [4.31, 3.82, 3.99], [7.28, 1.58, 3.38], [7.61, 9.0, 10.88], [10.46, 9.35, 0.08], [2.62, 5.73, 9.12], [3.9, 8.1, 4.39], [1.82, 5.65, 4.4], [10.09, 1.0, 5.03], [0.02, 8.61, 2.69], [0.97, 3.68, 2.2], [2.03, 9.84, 4.87], [0.81, 10.16, 7.19], [4.21, 7.67, 0.29], [7.74, 7.53, 6.83], [2.73, 4.37, 6.49], [6.79, 1.83, 9.0], [10.23, 7.98, 8.43], [5.84, 8.75, 2.5], [2.73, 9.51, 1.7], [7.96, 6.09, 9.16], [7.65, 6.09, 1.15], [8.37, 10.0, 2.61], [1.53, 0.52, 9.55], [8.05, 0.96, 0.26], [3.6, 4.41, 0.91], [2.13, 2.1, 4.24], [0.16, 0.48, 2.7]], "Sn": [[0.86, 6.74, 8.95], [3.46, 2.72, 5.68], [0.61, 6.98, 3.59], [3.98, 7.92, 2.26], [4.09, 10.05, 5.37]], "Zn": [[8.37, 1.99, 4.85], [3.69, 10.74, 0.54], [9.95, 10.15, 3.95]]}}, "density": {"method": "The volume that VASP's r²SCAN+rVV10 gave after the learned potential's quench.", "known_error": "It was 4% from the measured density (root mean square) in 45 oxide glasses and dense films.", "g_per_cm3": 6.46}, "thermal_conductivity": {"method": "Calculated by the harmonic theory of Allen and Feldman, in r²SCAN+rVV10 without spin, by our plane-wave PAW DFT code. That relaxed the cell's atoms again at its volume, to 0.003 eV/Å, and found its force constants by perturbation theory, at 500 eV and Γ. They were interpolated to 4×4×4 wavevectors, with the long-ranged forces of the Born charges. A mode's diffusivity sums its couplings to the others by the heat flux, and we gave that sum's delta function a Gaussian's standard deviation of 0.99 meV, which is four spacings of the lower half of the modes. The modes have Bose–Einstein statistics, and the structure is frozen at every temperature. Anharmonicity, the long free paths of sound waves, any electrons' heat and a film's interfaces are left out.", "known_error": "It usually reads low, and it failed its check on films. For about 55 bulk oxide glasses at room temperature, it gave a median 0.8 of the measured value, and 0.65 to 1.1 for eight in ten. About a quarter of those were measured as diffusivities, which we multiplied by our own heat capacities. For 19 oxide and nitride films the median was 0.8 too, but that range was 0.5 to 1.6, and it predicted the changes between one laboratory's films no better than assuming none. In–Zn and In–Ga–Zn oxides read 0.45 to 0.75, and no oxide of Hf or Zr could be checked. Other temperatures are nearly unchecked, and the cold values can be much lower still, as Si₃N₄'s was at 100 K.", "cautions": ["Some of these results are doubtful; see the notes after them."], "at_300_k_w_per_m_k": 0.771, "along_x_y_and_z_at_300_k_w_per_m_k": [0.764, 0.778, 0.772], "by_temperature_w_per_m_k": {"100 K": 0.456, "150 K": 0.587, "200 K": 0.673, "250 K": 0.731, "300 K": 0.771, "400 K": 0.82, "500 K": 0.846, "600 K": 0.862}, "notes_on_the_results": {"cautions": ["In this cell, the Bragg reflections are near or over our limit for a glass, so there may be some crystalline order."]}}, "dielectric_response": {"method": "Perturbation theory in r²SCAN+rVV10 by our DFT code, on a shifted 2×2×2 mesh, with the ions' part from the harmonic modes at Γ. One soft mode can dominate that part in a cell.", "known_error": "These weren't themselves checked against measurements. In 356 oxide cells both constants were a median 2% above those of a method in VASP, whose static constant erred by about 25% against measured oxides. That one was 1.6 to 1.8 times too high for five of nine films with much La or Zr, and only 0.4 to 0.6 of the four highest measured constants, those of Nb₂O₅, SrTa₂O₆, LaLuO₃ and a bismuth borate.", "electronic_dielectric_constant": 4.26, "static_dielectric_constant": 16.6, "mean_born_charges_e": {"Ge": 3.59, "In": 3.31, "O": -2.08, "Sn": 4.03, "Zn": 2.18}}, "notes_on_the_results": {"remarks": ["1 of the 6 melts showed Bragg peaks at first, and ended amorphous only when cooled again, faster."]}, "run_times": ["r²SCAN+rVV10 relaxation, perturbation theory with a field and Allen–Feldman sums in our DFT code (102 atoms): 747 s on 16 vCPUs (AMD EPYC)."]}